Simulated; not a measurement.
{"formula": "EuTe", "space_group": "Fm-3m", "property": "relaxed structure and ground state", "method": {"name": "LDA", "program": "dft", "in_general": "The crystal is relaxed with density functional theory in a plane-wave PAW code, using LDA, the local density approximation, with spin. DFT starts from a learned potential's guess (PET-MAD or PET-OMat) where that lies near the starting structure, and from the starting structure too where the guess goes far. A few collinear magnetic orders are tried wherever a moment survives, and the relaxation keeps the starting symmetry unless such an order lowers it. All this is at 0 K, for perfectly ordered crystals, without zero-point energy, spin–orbit coupling, a Hubbard U or long-range dispersion forces.", "caveats": ["The ground state's runs didn't search the filling of the open d or f shell, so a state of lower energy, perhaps with a gap, may have been missed.", "Its PAW files were made for PBE, and in tests two programs' LDA formation energies typically differed by 0.01 eV per atom, and by 0.02 in oxides."]}, "caution": "Some of these results are doubtful; see the notes after them.", "values": {"volume_Å3_per_atom": 31.27, "density_g_per_cm3": 7.42, "formation_energy_eV_per_atom": -1.73, "band_gap_eV": 0.0, "magnetic_order": "ferromagnetic", "net_spin_moment_μB_per_formula_unit": 6.95, "largest_atomic_spin_moment_μB": 6.77}, "structure": {"cell": {"a": 6.301}, "sites": [["Eu", "4a", 0, 0, 0], ["Te", "4b", 0.5, 0.5, 0.5]], "relaxed_in": "LDA", "starting_structure": "a measured one from the Crystallography Open Database", "before_relaxation": {"space_group": "Fm-3m", "cell": {"a": 6.572}, "sites": [["Eu", "4a", 0, 0, 0], ["Te", "4b", 0.5, 0.5, 0.5]]}}, "measured": ["Measured at an unlisted temperature: a = 6.572 Å (Klemm and Senff, Zeitschrift für anorganische und allgemeine Chemie, 1939; COD 1010578). Cells that old were often given in kX units, and so may be 0.2% too short. The relaxed volume is 11.9% smaller."], "notes_on_the_results": {"notes": ["Relaxed EuTe: space group Fm-3m, 2 atoms in the primitive cell, 31.27 Å³ per atom, 7.42 g/cm³", "Neighbours: Eu has 6 Te at 3.15 Å [EuTe₆ octahedron]. Te has 6 Eu at 3.15 Å.", "Formation energy: −1.730 eV per atom, from bcc Eu (space group Im-3m, antiferromagnetic in LDA) and trigonal Te (space group P3_121).", "Magnetism: ferromagnetic, with a net moment of 6.95 μB per formula unit (μ₀M = 1.296 T). The pairs that Te bridges at over 140° are Eu–Te–Eu at 6.30 Å (180°). The moments within atomic spheres, whose radii are about 0.4 of each atom's shortest bond and so grow with it, are Eu 6.77, Te −0.05 μB.", "This is the lowest state found from five collinear starts. On the structure relaxed from parallel spins, rougher runs with fewer k-points give the states these energies in meV per Eu, by the share of Eu–Eu pairs that are opposed: parallel, 0; 1/4 at 4.46 Å and half at 6.30 Å, +7.7; 2/3 at 4.46 Å and none at 6.30 Å, +15.8; half at 4.46 Å and all at 6.30 Å, +17.6. With each relaxed and with the full k-points, the best other state of short period lies 16.0 meV per Eu higher. An order that turns over less often, as with two layers up and two down, or unevenly, as with one spin in four, lies closer to parallel spins, at +8.0 meV per Eu with the full k-points, but isn't counted as the best other state. The list leaves out further states, from +21 up.", "Band gap (LDA): none, as the valence and conduction bands overlap, by at least 0.58 eV. The density of states at the Fermi level, averaged over about 0.1 eV, is 0.48 per eV per atom. Its spin polarisation is 76%, in favour of the majority spin. But LDA puts europium's filled 4f states too high, which often closes a gap, and makes what is said of the two spins unreliable. The electrons here nearly fill whole bands, so the real crystal may well be a semiconductor."], "on_the_method": {"caveats": ["The density of states at the Fermi level, averaged over about 0.1 eV, is 0.48 per eV per atom. Its spin polarisation is 76%, in favour of the majority spin. But LDA puts europium's filled 4f states too high, which often closes a gap, and makes what is said of the two spins unreliable."]}}, "run_times": {"this_calculation": ["LDA single point, 6 runs (spin-polarised): from 3 s (2 atoms, 5×5×5 k-mesh) to 39 s (8 atoms, 256 k-points, light settings) on 4 vCPUs (Intel Xeon), summing to 90 s.", "LDA single point (8 atoms, 1,024 k-points, spin-polarised): 39 s on 16 vCPUs (Intel Xeon).", "LDA relaxation, 3 runs (2 atoms, spin-polarised): from 14 s (11×11×11 k-mesh, 6 steps) to 18 s (16×16×16 k-mesh, 2 steps) on 4 vCPUs (Intel Xeon), summing to 50 s.", "LDA relaxation (4 atoms, 2,048 k-points, spin-polarised, 4 steps): 61 s on 16 vCPUs (Intel Xeon).", "LDA single point with band energies (2 atoms, 16×16×16 k-mesh, bands at 132 k-points, spin-polarised): 15 s on 4 vCPUs (Intel Xeon).", "Together these used 37 vCPU-minutes."]}}